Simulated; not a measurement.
{"formula": "Fr3OsO4", "space_group": "I4/mmm", "property": "band gap", "method": {"name": "HSE06, without phonons or spin–orbit coupling", "program": "dft", "known_error": "In our one test on a magnet of a 4d or 5d metal HSE06's gap was about 2 eV wider than the measured one, and in 44 magnetic insulators of 3d metals it missed by 0.7 eV on average."}, "notes": ["The least direct gap is taken within one spin.", "Whether the gap is direct is judged in the zone of the magnetic cell, which is twice as large as the crystal's primitive cell and folds its bands.", "Spin–orbit coupling, which is left out, may change this gap.", "An atomic sphere holds only a third to three quarters of a 4d or 5d ion's spin.", "The remaining notes are on the crystal's structure and ground state.", "Nearly all the compounds of Fr from which the hull is built are copies of like elements' compounds, so a missing competing phase is likelier than usual.", "The magnetic orders were compared without spin–orbit coupling, which is strong on Os, and can change which is lowest.", "r²SCAN can choose the wrong magnetic order, or give one to a crystal that really has none."], "caution": "Some of these results are doubtful; see the notes after them.", "structure": {"cell": {"a": 6.97, "c": 8.128}, "sites": [["Fr", "2a", 0, 0, 0], ["Fr", "4d", 0, 0.5, 0.25], ["Os", "2b", 0, 0, 0.5], ["O", "8h", 0.3133, 0.3133, 0]], "relaxed_in": "r²SCAN", "starting_structure": "a guess, made by putting other elements into another crystal's structure, with its cell estimated from like compounds, by learned potentials and a fit to DFT's volumes"}, "values": {"band_gap_eV": 1.62, "gap_type": "indirect", "least_direct_gap_eV": 1.75, "band_gap_with_spin_orbit_eV": null, "sizes_of_the_largest_moments_within_atomic_spheres_μB": {"Os": 0.35, "O": 0.21}}, "ground_state": {"method": "r²SCAN", "program": "dft", "energy_above_hull_meV_per_atom": 0, "band_gap_eV": 0.29, "band_gap_with_spin_orbit_eV": 0.28, "magnetic_order": "ferromagnetic", "kind_of_order_is_decided_in_this_method": false}, "notes_on_the_results": {"notes": ["Both edges belong to the majority spin.", "HSE06 can hold up moments and open a false gap in a compound of a 4d or 5d metal that is really a metal, as many ruthenates and molybdates are.", "HSE06 with spin–orbit coupling isn't set up here for magnets. The change that the coupling makes in r²SCAN would leave a gap of 1.61 eV, but what it does to this partly filled shell there needn't hold in HSE06.", "The remaining notes are on the crystal's structure and ground state.", "The magnetic order is undecided, since the lowest states are too close to rank with confidence.", "A distortion to a lower symmetry shifts atoms by up to 0.07 Å, which is averaged out in the structure that is given."]}, "run_times": {"this_property": ["HSE06 single point with band energies, 2 runs (16 atoms, 16 k-points, bands at 4 k-points, spin-polarised): 29 to 60 s each on 32 vCPUs (Intel Xeon)."]}}